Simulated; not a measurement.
{"property": "hyperfine couplings of a paramagnetic defect, as ESR and ENDOR would see them", "host": "α-quartz SiO₂", "formula": "SiO2", "defect": "Al on a site of Si next to F on a site of O", "symbol": "Al_Si–F_O", "charge": -1, "spin_S": "1/2", "method": "Every coupling is calculated by DFT, and not measured, in the plane-wave PAW program VASP 6.6.1 (a patched build), with the tensors as in Szász, Hornos, Marsman and Gali (Phys. Rev. B 88, 075202). Each is under its method's name: the screened hybrid HSE06; DD-PBE0, an unscreened hybrid with a share of 1/ε∞ = 0.417 of exact exchange (with ε∞ from r²SCAN in our DFT code); the meta-GGA r²SCAN; or the GGA PBEsol. With less exact exchange a trapped carrier tends to spread further. The cell has 144 sites, on r²SCAN's lattice from our DFT code, with the Γ point alone, a cutoff of 400 eV and the PAW files Al_GW, F, O and Si_GW. The starting structure and the spin came from an earlier search over sites, shapes and spins, in r²SCAN and HSE06 in our DFT code. HSE06 relaxed it at that spin, aiming at forces under 0.05 eV/Å. Each method was then made self-consistent at that one structure and spin, from HSE06's orbitals. The contact term includes VASP's perturbative term for the core's polarisation at F and O, which VASP finds with a GGA's potential in every method. It leaves out the frozen core's polarisation at Al and Si. The calculation is scalar-relativistic, with no spin–orbit coupling, and so has no g shift and no orbital term. It has no vibrations either. Nuclear spins, moments and abundances are from EasySpin's table, after Stone (IAEA INDC(NDS)-0658 and 0650).", "lab_check": "For nuclei other than transition-metal guests' own, the method passed its check against 73 measured couplings of 45 centres: HSE06's median error in a coupling's size was 7%, with 65 within 30%. DD-PBE0's was 7%, r²SCAN's 10% and PBEsol's 19%. HSE06's median error in 16 measured quadrupole couplings' sizes was 8%, and 58 of 71 centres had the point group of their source's model. Signs weren't checked, and many of the measured values were read from abstracts or from others' tables. Another 8 measured centres have no finished calculation.", "known_error": "In tests in HSE06 on a few centres, the largest coupling of the atom with the most spin changed by up to 7% in a cell twice as large (5 centres, in SiC, AlN, Si₃N₄ and HfO₂), by up to 3% with a higher cutoff and finer grids (9 centres), and by under 1% when relaxed further (10). In the first two of those tests, weaker couplings changed by up to 11% and 6%. All of those were at the Γ point. For five more centres in smaller cells of InGaZnO₄, In₂O₃ and ZnO, three of them at a mean-value point, the higher cutoff and finer grids changed none by over 4%. In narrower gaps the spin reaches further, and the errors are larger: for Se⁺ in Si, in PBEsol, 512 sites on a mesh changed the nearest Si's coupling by about 20%, and a weaker one by over a factor of two. Each PAW file was tested on a few small radicals or free ions, against all-electron X2C in PySCF in the same functional, with the coupling's operator by our own code. Each isotope below has VASP's error in a for the worst test with s-like spin, and for the worst with pure p or d spin, whose a comes from polarisation alone, where there was such a test. Those errors are percentages of the all-electron HSE06 value, and a positive one lies on the side away from zero. With p or d spin, much of r²SCAN's and PBEsol's difference from HSE06 in a is this error in the core's treatment, so b and the atoms' spins compare the functionals more fairly. The field gradients weren't tested in that way. Quadrupole couplings of B, Zn, Ga, Ge and In may be somewhat off. Searching 61 defects again, with three times the random moves, found a lower state at 7 of their 183 stable charges (4%).", "definitions": "Couplings are for H = S·A·I, with the state's whole spin S, and include the sign of the isotope's magnetic moment. The isotropic part a is the contact term. The axial part b is half of the dipolar principal value of largest size, so an axial tensor has a + 2b along its axis and a − b across it. At g = 2, 28.0 MHz splits a line by 1 mT. Vzz is the electric field gradient's principal value of largest size, and η is |Vxx − Vyy|/|Vzz|. In the methods other than HSE06, b and Vzz are from the principal values whose axes lie nearest to HSE06's. An atom's spin is the net spin, in electrons, of all the space that is nearer to it than to any other atom, so a vacancy's is shared among its neighbours. The parts by angular momentum are those within its PAW sphere, which misses much of a diffuse orbital and can take in some of a neighbour's. Places are in Å from the defect's middle. They and the axes are in the Cartesian frame of the primitive cell below. A small v is a vacancy.", "notes": ["In the search this charge was never the lowest, at any Fermi level in the gap, so it would be seen only out of equilibrium, as after light or irradiation.", "The quadrupole coupling of Al may be somewhat too small, through its PAW file."], "structure_in_HSE06": {"in_words": "One F lies 0.73 Å from a 2-fold site of O, with 1 Al at 1.76 Å, 1 Si at 2.08 Å and 2 O at 2.63 to 2.68 Å. One Al lies on a 4-fold site of Si, with 3 O at 1.71 to 1.73 Å and 1 F at 1.76 Å. Those two atoms are 1.76 Å apart.", "atoms_as_element_x_y_z_spin": ["F -0.70 -0.50 -0.18 0.14", "Al 0.70 0.50 0.18 0.04", "O -0.11 1.86 0.81 0.00", "O 1.68 -0.22 1.39 0.01", "O 1.70 1.06 -1.11 0.04", "Si 0.07 -1.77 -1.63 0.55"]}, "spin_on_all_atoms_by_element": {"HSE06": {"Al": 0.04, "F": 0.14, "O": 0.26, "Si": 0.56}, "DD-PBE0": {"Al": 0.04, "F": 0.14, "O": 0.25, "Si": 0.57}, "r²SCAN": {"Al": 0.04, "F": 0.14, "O": 0.26, "Si": 0.56}, "PBEsol": {"Al": 0.04, "F": 0.14, "O": 0.28, "Si": 0.53}}, "isotopes": {"¹⁹F": {"I": "1/2", "γ/2π_MHz/T": 40.078, "natural_abundance_percent": 100.0, "tests_on_radicals": {"with s-like spin": {"all_electron_a_in_HSE06_MHz": 999, "VASP's_error_percent": {"HSE06": -1, "r²SCAN": 7, "PBEsol": 0}}, "with pure p spin": {"all_electron_a_in_HSE06_MHz": 153, "VASP's_error_percent": {"HSE06": 32, "r²SCAN": 205, "PBEsol": 59}}, "VASP's_error_in_b_in_HSE06_percent": 1}}, "²⁷Al": {"I": "5/2", "γ/2π_MHz/T": 11.103, "Q_barn": 0.1466, "natural_abundance_percent": 100.0, "tests_on_radicals": {"with s-like spin": {"all_electron_a_in_HSE06_MHz": 640, "VASP's_error_percent": {"HSE06": -1, "r²SCAN": -5, "PBEsol": 0}}, "with pure p spin": {"all_electron_a_in_HSE06_MHz": -118, "VASP's_error_percent": {"HSE06": 4, "r²SCAN": 11, "PBEsol": -4}}, "VASP's_error_in_b_in_HSE06_percent": 0}}, "²⁹Si": {"I": "1/2", "γ/2π_MHz/T": -8.465, "natural_abundance_percent": 4.6832, "tests_on_radicals": {"with s-like spin": {"all_electron_a_in_HSE06_MHz": -416, "VASP's_error_percent": {"HSE06": 1, "r²SCAN": -5, "PBEsol": 2}}, "with pure p spin": {"all_electron_a_in_HSE06_MHz": -145, "VASP's_error_percent": {"HSE06": 3, "r²SCAN": -15, "PBEsol": 8}}, "VASP's_error_in_b_in_HSE06_percent": -1}}, "¹⁷O": {"I": "5/2", "γ/2π_MHz/T": -5.774, "Q_barn": -0.0256, "natural_abundance_percent": 0.038, "tests_on_radicals": {"with s-like spin": {"all_electron_a_in_HSE06_MHz": -275, "VASP's_error_percent": {"HSE06": 3, "r²SCAN": 15, "PBEsol": 6}}, "with pure p spin": {"all_electron_a_in_HSE06_MHz": -58.8, "VASP's_error_percent": {"HSE06": 5, "r²SCAN": 69, "PBEsol": 19}}, "VASP's_error_in_b_in_HSE06_percent": 2}}}, "about_the_shells": "No symmetry was imposed on the runs. The approximate point group has those of the crystal's operations that keep the nearby atoms within 0.07 Å (0.2 Å in a flexible network, if its bonds match), and the main spins and their couplings within 15%, in HSE06 or on a mesh if one was run. Spins and tensors are averaged over it, since the supercell and its k-point often have less symmetry than the defect. Where they split like nuclei by more than that, the group found is too low. A shell is the nuclei of one element that lie about as far from the defect's middle and whose principal values match within about 5% of the largest, by symmetry or by chance. Its values are their mean, and its place, neighbours and axis are those of one of them. Only the defect's own atoms, those with the most spin and the most strongly coupled are given, and none that lies nearly as close to the defect's image in the next cell. The values are for one frozen structure, whose spin can be gathered on fewer atoms than ESR finds. A real centre that hops or tunnels between like distortions shows their average, and one on another of the host's sites may differ.", "approximate_point_group": "C1", "shells": [{"nucleus": "¹⁹F", "count": 1, "role": "the defect's own", "place_Å": "-0.70 -0.50 -0.18", "from_the_nearest_atom_with_the_most_spin_Å": 2.08, "neighbours": "1 Al at 1.76 Å", "spin_on_each_atom": {"HSE06": 0.139, "DD-PBE0": 0.137, "r²SCAN": 0.138, "PBEsol": 0.142}, "spin_in_its_sphere_in_HSE06": {"s": 0.01, "p": 0.089}, "isotropic_a_MHz": {"HSE06": 965, "DD-PBE0": 1010, "r²SCAN": 998, "PBEsol": 907}, "core's_part_of_a_in_HSE06_MHz": -132, "axial_b_MHz": {"HSE06": 213, "DD-PBE0": 213, "r²SCAN": 215, "PBEsol": 208}, "principal_values_in_HSE06_MHz": [1391, 755, 750], "axis_of_b_in_HSE06": "0.73 -0.39 -0.56"}, {"nucleus": "²⁷Al", "count": 1, "role": "the defect's own", "place_Å": "0.70 0.50 0.18", "from_the_nearest_atom_with_the_most_spin_Å": 2.97, "neighbours": "3 O at 1.71 to 1.73 Å and 1 F at 1.76 Å", "spin_on_each_atom": {"HSE06": 0.043, "DD-PBE0": 0.043, "r²SCAN": 0.041, "PBEsol": 0.045}, "spin_in_its_sphere_in_HSE06": {"s": 0.001, "p": 0.002, "d": 0.001}, "isotropic_a_MHz": {"HSE06": 6.47, "DD-PBE0": 3.35, "r²SCAN": 5.9, "PBEsol": 15.2}, "axial_b_MHz": {"HSE06": 2.49, "DD-PBE0": 2.43, "r²SCAN": 2.31, "PBEsol": 2.67}, "principal_values_in_HSE06_MHz": [11.5, 4.09, 3.86], "axis_of_b_in_HSE06": "0.00 0.80 0.60", "quadrupole_coupling_eQVzz/h_MHz": {"HSE06": 7.52, "DD-PBE0": 7.69, "r²SCAN": 7.3, "PBEsol": 7.23}, "η_in_HSE06": 0.1}, {"nucleus": "²⁹Si", "count": 1, "role": "the one with the most spin in HSE06", "place_Å": "0.07 -1.77 -1.63", "neighbours": "3 O at 1.63 to 1.65 Å", "spin_on_each_atom": {"HSE06": 0.548, "DD-PBE0": 0.561, "r²SCAN": 0.547, "PBEsol": 0.513}, "spin_in_its_sphere_in_HSE06": {"s": 0.131, "p": 0.141, "d": 0.018}, "isotropic_a_MHz": {"HSE06": -1230, "DD-PBE0": -1257, "r²SCAN": -1226, "PBEsol": -1166}, "axial_b_MHz": {"HSE06": -50.5, "DD-PBE0": -52.7, "r²SCAN": -50.0, "PBEsol": -45.3}, "principal_values_in_HSE06_MHz": [-1331, -1182, -1177], "axis_of_b_in_HSE06": "0.47 0.69 0.55"}, {"nucleus": "¹⁷O", "count": 1, "place_Å": "1.31 -2.34 -2.55", "from_the_nearest_atom_with_the_most_spin_Å": 1.65, "neighbours": "2 Si at 1.61 to 1.65 Å", "spin_on_each_atom": {"HSE06": 0.107, "DD-PBE0": 0.106, "r²SCAN": 0.108, "PBEsol": 0.109}, "spin_in_its_sphere_in_HSE06": {"s": 0.009, "p": 0.075}, "isotropic_a_MHz": {"HSE06": -83.1, "DD-PBE0": -85.4, "r²SCAN": -88.4, "PBEsol": -80.9}, "core's_part_of_a_in_HSE06_MHz": 12.4, "axial_b_MHz": {"HSE06": -16.9, "DD-PBE0": -17.0, "r²SCAN": -17.4, "PBEsol": -16.4}, "principal_values_in_HSE06_MHz": [-117, -67.0, -65.3], "axis_of_b_in_HSE06": "-0.17 0.69 0.71", "quadrupole_coupling_eQVzz/h_MHz": {"HSE06": -4.5, "DD-PBE0": -4.6, "r²SCAN": -4.25, "PBEsol": -4.26}, "η_in_HSE06": 0.5}, {"nucleus": "¹⁷O", "count": 1, "place_Å": "-1.05 -1.26 -2.73", "from_the_nearest_atom_with_the_most_spin_Å": 1.65, "neighbours": "2 Si at 1.60 to 1.65 Å", "spin_on_each_atom": {"HSE06": 0.027, "DD-PBE0": 0.026, "r²SCAN": 0.026, "PBEsol": 0.028}, "spin_in_its_sphere_in_HSE06": {"s": 0.006, "p": 0.014}, "isotropic_a_MHz": {"HSE06": -59.7, "DD-PBE0": -57.7, "r²SCAN": -60.9, "PBEsol": -64.8}, "core's_part_of_a_in_HSE06_MHz": 1.25, "axial_b_MHz": {"HSE06": -3.45, "DD-PBE0": -3.46, "r²SCAN": -3.44, "PBEsol": -3.37}, "principal_values_in_HSE06_MHz": [-66.6, -56.4, -56.0], "axis_of_b_in_HSE06": "0.68 0.24 0.69", "quadrupole_coupling_eQVzz/h_MHz": {"HSE06": -5.75, "DD-PBE0": -5.84, "r²SCAN": -5.51, "PBEsol": -5.46}, "η_in_HSE06": 0.22}, {"nucleus": "¹⁷O", "count": 1, "place_Å": "-0.56 -3.11 -0.93", "from_the_nearest_atom_with_the_most_spin_Å": 1.63, "neighbours": "2 Si at 1.60 to 1.63 Å", "spin_on_each_atom": {"HSE06": 0.033, "DD-PBE0": 0.032, "r²SCAN": 0.032, "PBEsol": 0.035}, "spin_in_its_sphere_in_HSE06": {"s": 0.005, "p": 0.021}, "isotropic_a_MHz": {"HSE06": -41.9, "DD-PBE0": -41.1, "r²SCAN": -43.3, "PBEsol": -44.7}, "core's_part_of_a_in_HSE06_MHz": 3.05, "axial_b_MHz": {"HSE06": -5.06, "DD-PBE0": -5.06, "r²SCAN": -4.99, "PBEsol": -4.93}, "principal_values_in_HSE06_MHz": [-52.1, -37.2, -36.6], "axis_of_b_in_HSE06": "0.55 0.81 0.19", "quadrupole_coupling_eQVzz/h_MHz": {"HSE06": -5.47, "DD-PBE0": -5.57, "r²SCAN": -5.22, "PBEsol": -5.2}, "η_in_HSE06": 0.19}, {"nucleus": "¹⁷O", "count": 1, "place_Å": "1.70 1.06 -1.11", "from_the_nearest_atom_with_the_most_spin_Å": 3.31, "neighbours": "1 Si at 1.58 Å and 1 Al at 1.73 Å", "spin_on_each_atom": {"HSE06": 0.04, "DD-PBE0": 0.04, "r²SCAN": 0.041, "PBEsol": 0.042}, "spin_in_its_sphere_in_HSE06": {"s": 0.005, "p": 0.012}, "isotropic_a_MHz": {"HSE06": -42.7, "DD-PBE0": -41.7, "r²SCAN": -47.9, "PBEsol": -46.3}, "core's_part_of_a_in_HSE06_MHz": 1.28, "axial_b_MHz": {"HSE06": -2.81, "DD-PBE0": -2.83, "r²SCAN": -3.11, "PBEsol": -2.81}, "principal_values_in_HSE06_MHz": [-48.3, -39.9, -39.8], "axis_of_b_in_HSE06": "0.42 0.89 0.18", "quadrupole_coupling_eQVzz/h_MHz": {"HSE06": -4.09, "DD-PBE0": -4.16, "r²SCAN": -3.84, "PBEsol": -3.85}, "η_in_HSE06": 0.14}, {"nucleus": "¹⁷O", "count": 1, "place_Å": "1.68 -0.22 1.39", "from_the_nearest_atom_with_the_most_spin_Å": 3.76, "neighbours": "1 Si at 1.57 Å and 1 Al at 1.72 Å", "spin_on_each_atom": {"HSE06": 0.013, "DD-PBE0": 0.013, "r²SCAN": 0.014, "PBEsol": 0.015}, "spin_in_its_sphere_in_HSE06": {"s": 0.001, "p": 0.006}, "isotropic_a_MHz": {"HSE06": -6.38, "DD-PBE0": -6.05, "r²SCAN": -7.09, "PBEsol": -7.84}, "core's_part_of_a_in_HSE06_MHz": 1.04, "axial_b_MHz": {"HSE06": -1.63, "DD-PBE0": -1.6, "r²SCAN": -1.86, "PBEsol": -1.65}, "principal_values_in_HSE06_MHz": [-9.64, -4.75, -4.74], "axis_of_b_in_HSE06": "0.34 0.41 0.85", "quadrupole_coupling_eQVzz/h_MHz": {"HSE06": -3.89, "DD-PBE0": -3.97, "r²SCAN": -3.6, "PBEsol": -3.66}, "η_in_HSE06": 0.27}], "agreement_between_methods": {"about": "Each is against HSE06. The overlap is 1 − Σ|s − s′|/Σ(|s| + |s′|) over all atoms, and is 1 where their spins are the same. The counts and the mean are over the shells above that have a principal value of 5 MHz or more in HSE06, and the mean is of the changes' sizes, in the principal value whose axis lies nearest to that of HSE06's largest.", "DD-PBE0": {"overlap_of_the_atoms'_spins": 0.99, "shells_with_the_same_sign_of_a": "8 of 8", "same_strongest_shell": true, "mean_change_in_the_largest_principal_value_percent": 6}, "r²SCAN": {"overlap_of_the_atoms'_spins": 0.99, "shells_with_the_same_sign_of_a": "8 of 8", "same_strongest_shell": true, "mean_change_in_the_largest_principal_value_percent": 6}, "PBEsol": {"overlap_of_the_atoms'_spins": 0.96, "shells_with_the_same_sign_of_a": "8 of 8", "same_strongest_shell": true, "mean_change_in_the_largest_principal_value_percent": 16}}, "host_crystal": {"space_group": "P3_221", "primitive_cell_Å": ["4.9192 0.0000 0.0000", "-2.4596 4.2602 0.0000", "0.0000 0.0000 5.4160"], "supercell_matrix": [[-2, 1, 0], [-2, -3, 0], [2, 1, 2]], "nearest_image_Å": 13}, "run_times": ["a rough start in PBEsol or PBEsol+U, an HSE06 relaxation, and the couplings in HSE06 and then in the three other methods, in VASP (144 atoms): 4,259 s on 16 vCPUs (AMD EPYC)."]}